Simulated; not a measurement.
{"formula": "BiInS2", "space_group": "C2/m", "property": "surface energy and work function", "of": {"face": "(0 0 1)", "termination": "half a plane of In, with S at 1.10 Å beneath it as cut"}, "method": {"name": "r²SCAN+rVV10 on a slab", "program": "dft", "known_error": "In our r²SCAN tests, work functions were 0.2 eV too low on average and up to 0.7 (37 faces of 16 crystals), and five elements' mean surface energies within 21% of measurement; compounds' are untested."}, "notes": ["The surface stress is rough: in our test on one face of a metal, it went from 0.8 to 1.9 N/m with the mesh and the thickness.", "The cut leaves half of one plane on each side, and a face that ends in a whole plane can have very different values.", "The cut breaks 9.0 In–S (2.61 to 2.67 Å) bonds per nm², for the two new faces together.", "The slab is bare and stoichiometric. A learned potential (PET-OMat) chose its cut and starting positions, from which r²SCAN+rVV10 relaxed it. A reconstruction may have been missed, and no other thickness was tried.", "The values leave out spin–orbit coupling."], "caution": "Some of these results are doubtful; see the notes after them.", "values": {"surface_energy_J_per_m2": 0.58, "work_function_eV": 4.39, "tensile_surface_stress_averaged_over_directions_N_per_m": -0.7, "outer_atoms_move_out_from_slab_middle_A": {"In": -1.11}}, "structure": {"cell": {"a": 16.721, "b": 3.987, "c": 6.389, "beta": 91.21}, "sites": [["Bi", "4i", 0.2466, 0, 0.6823], ["In", "2a", 0, 0, 0], ["In", "2d", 0, 0.5, 0.5], ["S", "4i", 0.0852, 0, 0.6631], ["S", "4i", 0.4156, 0, 0.828]], "relaxed_in": "r²SCAN+rVV10", "starting_structure": "a calculated one from the Alexandria database", "slab": {"atoms": 48, "thickness_A": 19.2, "surface_cell": {"a": 7.97, "b": 8.6, "gamma": 76.6}}}, "ground_state": {"method": "r²SCAN+rVV10", "program": "dft", "energy_above_hull_meV_per_atom": 32, "magnetic_order": "none"}, "notes_on_the_results": {"notes": ["Relaxing moves In atoms by up to 1.6 Å, so the values are of a face that has rearranged, and may no longer end as it was cut.", "Another cut of this face gives 0.57 J/m², as the mean of its two sides.", "The remaining notes are on the crystal's structure and ground state.", "Spin–orbit coupling takes the ground state's density of states at the Fermi level from 0.03 to 0.06 per eV per atom."]}, "run_times": {"this_property": ["The learned potential PET-OMat, first guess at the structure, which DFT may not use (8 atoms): 8 s on 4 vCPUs (AMD EPYC).", "The learned potential PET-OMat, screening and relaxations of candidate slabs, 4 runs (at most 112 atoms): from 45 s (1 face) to 7.8 min (15 faces) on 16 vCPUs, summing to 10 min.", "r²SCAN+rVV10 relaxation in a fixed cell, 5 runs (cell with vacuum): from 71 s (32 atoms, 30 k-points, 10 steps) to 1.9 min (48 atoms, 25 k-points, 8 steps) on 16 vCPUs (AMD EPYC), summing to 7.1 min.", "r²SCAN+rVV10 single point, 10 runs: from 25 s (8 atoms, 1,078 k-points) to 96 s (48 atoms, 49 k-points, cell with vacuum) on 16 vCPUs (AMD EPYC), summing to 8.4 min.", "Together these used 7.0 vCPU-hours.", "These runs were for 5 cuts of its faces together."]}}